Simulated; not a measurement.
{"formula": "Ti6C3O2N", "space_group": "C2/m", "property": "relaxed structure and formation energy", "method": {"name": "r²SCAN", "program": "dft", "known_error": "On compounds other than oxides and halides in our tests, it missed measured formation enthalpies by 0.06 eV per atom and volumes by 1.6% on average. Its competing phases and elements may have used any of our builds. Put on one zero, their energies agreed within 0.13 meV per atom in nine of ten, but about one magnetic run in fifty ended in another state."}, "notes": ["A learned potential took the relaxation's first steps, and DFT finished it. No distortion of lower symmetry was looked for, except any that an order of spins or orbitals brings, so the crystal may be unstable against one.", "The hull is built from a list of measured and predicted phases of these elements, in the same method. Most of those were relaxed by a learned potential and then loosely by DFT, which in a few left the potential's cell as it was.", "In our tests the cohesive energies of 22 transition metals missed by 0.4 eV per atom on average, and a compound carries its elements' errors in proportion.", "The states at the Fermi level are averaged over about 0.1 eV.", "A label such as Ti1 counts that element's sites, in the structure's order.", "The formation energy is relative to ω-Ti (lower in r²SCAN than its usual form), graphite, O₂ molecules and N₂ molecules.", "Our list of phases has no other structure of this formula, so none was compared."], "structure": {"cell": {"a": 5.243, "b": 9.084, "c": 5.297, "beta": 109.3}, "sites": [["Ti", "4i", 0.2666, 0, 0.7597], ["Ti", "8j", 0.2503, 0.1611, 0.2329], ["C", "2a", 0, 0, 0], ["C", "4g", 0, 0.3325, 0], ["O", "4h", 0, 0.1663, 0.5], ["N", "2d", 0, 0.5, 0.5]], "relaxed_in": "r²SCAN", "before_relaxation": {"source": "a calculated one from the Alexandria database", "space_group": "C2/m", "cell": {"a": 5.263, "b": 9.125, "c": 5.323, "beta": 109.22}, "sites": [["Ti", "4i", 0.2668, 0, 0.7601], ["Ti", "8j", 0.2498, 0.1612, 0.2329], ["C", "2a", 0, 0, 0], ["C", "4g", 0, 0.3324, 0], ["O", "4h", 0, 0.1663, 0.5], ["N", "2d", 0, 0.5, 0.5]]}}, "values": {"formation_energy_eV_per_atom": -1.815, "energy_above_hull_meV_per_atom": 0, "cohesive_energy_eV_per_atom": 6.93, "band_gap_eV": 0.0, "states_at_fermi_level_per_eV_per_atom": 0.31, "unenhanced_sommerfeld_coefficient_mJ_per_K2_per_mol_of_atoms": 0.72, "density_g_per_cm3": 5.15, "volume_Å3_per_atom": 9.92, "magnetic_order": "none", "dimensions_of_bonding": 3, "is_polar": false, "nearest_neighbours_Å": {"Ti–C": 2.08, "Ti–N": 2.12, "Ti–O": 2.2}, "neighbours": {"Ti1": "3 C (2 at 2.10 and 1 at 2.18 Å), 1 N at 2.12 Å and 2 O at 2.20 Å [TiC₃NO₂ octahedron, angles 87 to 93°]", "Ti2": "3 C (2 at 2.08 and 1 at 2.14 Å), 1 N at 2.15 Å and 2 O at 2.22 and 2.23 Å [TiC₃NO₂ octahedron, angles 86 to 94°]", "C1": "6 Ti (4 at 2.08 and 2 at 2.18 Å)", "C2": "6 Ti (2 at 2.08, 2 at 2.10 and 2 at 2.14 Å)", "O": "6 Ti (2 at 2.20, 2 at 2.22 and 2 at 2.23 Å)", "N": "6 Ti (2 at 2.12 and 4 at 2.15 Å)"}, "shortest_distances_of_other_pairs_Å": {"Ti–Ti": 2.89}, "lowest_mixture_of_other_formulas": [{"formula": "Ti3C2O", "space_group": "C2/m", "share_of_atoms": 0.333, "formation_energy_eV_per_atom": -1.662, "structure_is_by_analogy": true}, {"formula": "Ti2CO", "space_group": "R-3m", "share_of_atoms": 0.333, "formation_energy_eV_per_atom": -1.957, "structure_is_from": "our own calculations"}, {"formula": "Ti6C2ON3", "space_group": "C2/m", "share_of_atoms": 0.333, "formation_energy_eV_per_atom": -1.819, "structure_is_from": "Alexandria"}], "energy_above_that_mixture_meV_per_atom": -3}, "notes_on_the_results": {"notes": ["Through its 3 C, 2 O and 1 N, each Ti shares edges with 12 Ti, and corners with 6 Ti (Ti–C/N/O–Ti 177 to 180°).", "The relaxed crystal is itself among the listed phases, one from Alexandria.", "No lower state came from starting with parallel spins."]}, "run_times": {"relaxation_and_ground_state": ["The learned potential PET-MAD, first guess at the structure, which DFT may not use (12 atoms): 16 s on 4 vCPUs (AMD EPYC).", "r²SCAN single point, 2 runs (12 atoms): 11 s (288 k-points, light settings) and 17 s (84 k-points, spin-polarised) on 4 vCPUs (AMD EPYC).", "r²SCAN single point, 3 runs (12 atoms): from 7 s (288 k-points, spin-polarised, light settings) to 12 s (768 k-points) on 16 vCPUs (AMD EPYC), summing to 28 s.", "r²SCAN relaxation, 2 runs (12 atoms): 17 s (288 k-points, 7 steps) and 17 s (768 k-points, 5 steps) on 16 vCPUs (AMD EPYC).", "r²SCAN single point with band energies (12 atoms, 448 k-points, bands at 583 k-points): 16 s on 16 vCPUs (AMD EPYC).", "Together these used 24 vCPU-minutes."]}}